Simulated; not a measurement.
{"formula": "Ba3Ir2O9", "space_group": "R-3c", "property": "magnetic ordering temperature, exchange couplings and magnons", "method": {"name": "r²SCAN linear response, with a classical Monte Carlo", "program": "The DFT code and UppASD 6.0.2"}, "notes": ["The spins are turned slightly, with all the electrons free to relax, and the energy is mapped on E = −Σ J e·e over pairs of unit vectors, so a positive J favours parallel spins.", "The magnons are from linear spin-wave theory without anisotropy.", "The Curie–Weiss temperature is much rougher than an ordering temperature, and can have the wrong sign where couplings compete.", "A coupling's neighbours are the number of such pairs that an atom of its first site has, on average.", "With the same couplings, quantum spins S would have mean-field and Curie–Weiss temperatures (S + 1)/S times as large as these classical ones.", "An element's sites are numbered as they come in the structure.", "The values leave out spin–orbit coupling.", "The remaining notes are on the crystal's structure and ground state.", "With spin–orbit coupling a gap in r²SCAN is usually too narrow, so it needn't be nearer the real one than the gap without.", "The magnetic orders were compared without spin–orbit coupling, which is strong on Ir, and can change which is lowest.", "r²SCAN can choose the wrong magnetic order, or give one to a crystal that really has none."], "caution": "The crystal's structure or ground state is in some doubt; see the notes after the results.", "structure": {"cell": {"a": 10.042, "c": 14.026}, "sites": [["Ba", "18e", 0.3361, 0, 0.25], ["Ir", "12c", 0, 0, 0.1498], ["O", "18e", 0.852, 0, 0.25], ["O", "36f", 0.0013, 0.1634, 0.4127]], "relaxed_in": "r²SCAN", "starting_structure": "a calculated one from the Alexandria database"}, "values": {"neel_temperature_K": 135, "mean_field_temperature_K": 282, "curie_weiss_temperature_K": -292, "model_keeps_the_order": true, "magnon_bandwidth_meV": 53, "fastest_magnon_speed_km_per_s": 26, "slowest_magnon_speed_km_per_s": 13, "mean_spins_with_what_they_induce_μB": {"Ir": 2.7}, "chief_couplings": [{"pair": "Ir–Ir", "distance_Å": 2.81, "neighbours": 1, "spins": "opposed", "J_meV": -27.1}, {"pair": "Ir–Ir", "distance_Å": 4.2, "neighbours": 1, "spins": "opposed", "J_meV": -36.1}, {"pair": "Ir–Ir", "distance_Å": 5.82, "neighbours": 3, "spins": "opposed", "J_meV": -2.5}, {"pair": "Ir–Ir", "distance_Å": 6.09, "neighbours": 3, "spins": "opposed", "J_meV": -1.0}, {"pair": "Ir–Ir", "distance_Å": 7.01, "neighbours": 2, "spins": "parallel", "J_meV": -0.7}]}, "ground_state": {"method": "r²SCAN", "program": "dft", "energy_above_hull_meV_per_atom": 0, "magnetic_order": "antiferromagnetic"}, "notes_on_the_results": {"notes": ["In this calculation it is an insulator. The moment on O2 (0.37 μB) counts as induced, and not as a spin. Induced moments are by Hirshfeld's partitioning.", "All of one atom's couplings add up to: Ir +72.8 meV. In such a sum each counts as positive where it favours this order. The model fades them out between 7 and 14 Å, and each sum is of the faded ones, though the chief couplings are given whole. In the model, parallel spins lie 74 meV per spin above this order, with the structure held.", "In the model this order is stable against every small turn, so no spiral, canting or other order lies lower.", "The response is on a k-mesh of 50 points, with a smearing of 0.05 eV.", "Moments on 4d and 5d elements, here Ir, often shrink when they're turned far, which this model leaves out.", "The remaining notes are on the crystal's structure and ground state.", "Without a U, the gap in r²SCAN of a compound with moments on an open d shell can be several times too narrow."]}, "run_times": {"this_property": ["r²SCAN single point (28 atoms, 50 k-points, spin-polarised, light settings): 24 s on 16 vCPUs (AMD EPYC).", "r²SCAN single point with exchange couplings (28 atoms, 50 k-points, spin-polarised): 9.1 min on 16 vCPUs (Intel Xeon).", "UppASD, classical Heisenberg Monte Carlo temperature scan with the model's ground state and spin waves (4 spins and 216 couplings per cell, supercells of some thousands of spins): 2.3 min on 2 vCPUs (AMD EPYC).", "Together these used 2.6 vCPU-hours."]}}